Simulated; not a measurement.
{"series": "AlH(MeCp)* → Al(MeCp)* + H* (MeCp is methylcyclopentadienyl, C6H7), on the clean faces of conductors", "what_changes": "the face", "about": "These values are gathered from the members' own records, and the series may have further members that aren't given here. A pair of members is compared in the methods that have both. The methods disagree on it if two put it in opposite orders, each by more than any stated margin, and it's otherwise too close to tell if one is within that margin. Signs are counted likewise. A percentage is null where the mean size is within the margin. Agreement between methods doesn't show that they're right.", "quantities": [{"quantity": "the reaction's energy, in eV", "methods_and_checks": ["Plane-wave PAW DFT. rev-vdW-DF2 made the structures and vibrations, from starts that learned potentials proposed, and r²SCAN+rVV10, optB88-vdW and RPBE are single points on those structures. optB88-vdW is close kin to rev-vdW-DF2, so their agreement shows little, and RPBE has no dispersion, so it binds large fragments too weakly. A star marks what is adsorbed. Each fragment is alone in its cell on a clean face, where a film that grows is crowded and rough. Energies are electronic, with no zero-point energy unless they say so. Against 9 binding energies of H, O and small molecules on Ru, Rh and Ir, derived from measurements, the mean absolute error was 0.33 eV (29% of the mean size) in rev-vdW-DF2, 0.49 (43%) in r²SCAN+rVV10, 0.33 (29%) in optB88-vdW and 0.29 (25%) in RPBE. In rev-vdW-DF2, all of them were too strong. RPBE's error is mostly that of NH₃ and two alkanes, which it binds too weakly or not at all. In rev-vdW-DF2, 7 differences between them of over 0.2 eV (0.61 on average) were 25% off, and 100% had the right sign. So rev-vdW-DF2 missed our pass mark (0.2 eV and 25%, with differences under 50% off and 85% right in sign). Trends between faces are barely tested. No measured case had a halogen, a precursor or a large ligand, or was on Mo or a compound. In all 26 whole reactions that were checked against tabulated enthalpies (of metal halides, carbonyls and RuO₄), all four methods put the way from the gaseous precursor to the film too far uphill, by a mean 1.6 to 1.9 eV a molecule (47% to 57% of the mean size). Their spread doesn't show this error, and how it's shared among the steps is unknown."], "members": [{"member": "Al₃Sc(111)", "rev-vdW-DF2": -0.12, "r²SCAN+rVV10": -0.24, "optB88-vdW": -0.09, "RPBE": -0.25}, {"member": "D0₂₃-ZrAl₃(110)", "rev-vdW-DF2": 0.05, "r²SCAN+rVV10": -0.01, "optB88-vdW": 0.08, "RPBE": -0.11}], "agreement": {"margin": 0.05, "all methods but RPBE": {"on_each_member's_sign": {"agree": 1, "disagree": 0, "too_close_to_tell": 1}, "on_each_pair's_order": {"agree": 1, "disagree": 0}}, "all methods": {"on_each_member's_sign": {"agree": 1, "disagree": 1}, "on_each_pair's_order": {"agree": 1, "disagree": 0}}, "r²SCAN+rVV10 against rev-vdW-DF2": {"on_each_member's_sign": {"agree": 1, "disagree": 0, "too_close_to_tell": 1}, "on_each_pair's_order": {"agree": 1, "disagree": 0}, "mean_difference": -0.09, "mean_absolute_difference_as_percent_of_the_mean_size": 105.9, "mean_absolute_difference_in_changes_between_members_as_percent_of_their_mean_size": 35.3}, "optB88-vdW against rev-vdW-DF2": {"on_each_member's_sign": {"agree": 1, "disagree": 0, "too_close_to_tell": 1}, "on_each_pair's_order": {"agree": 1, "disagree": 0}, "mean_difference": 0.03, "mean_absolute_difference_as_percent_of_the_mean_size": 35.3, "mean_absolute_difference_in_changes_between_members_as_percent_of_their_mean_size": 0.0}, "RPBE against rev-vdW-DF2": {"on_each_member's_sign": {"agree": 1, "disagree": 0, "too_close_to_tell": 1}, "on_each_pair's_order": {"agree": 1, "disagree": 0}, "mean_difference": -0.145, "mean_absolute_difference_as_percent_of_the_mean_size": 170.6, "mean_absolute_difference_in_changes_between_members_as_percent_of_their_mean_size": 17.6}}}, {"quantity": "the barrier, as the rise from the reactants to the highest of them, the top and the products, in eV", "methods_and_checks": ["Plane-wave PAW DFT. rev-vdW-DF2 made the structures and vibrations, from starts that learned potentials proposed, and r²SCAN+rVV10, optB88-vdW and RPBE are single points on those structures. optB88-vdW is close kin to rev-vdW-DF2, so their agreement shows little, and RPBE has no dispersion, so it binds large fragments too weakly. A star marks what is adsorbed. Each fragment is alone in its cell on a clean face, where a film that grows is crowded and rough. Energies are electronic, with no zero-point energy unless they say so. Against 15 barriers of small molecules on Ru, Rh, Ir and NiAl, derived from measurements (three are those of functionals that match molecular beams, one of them RPBE), the mean absolute error was 0.41 eV (46% of the mean size) in rev-vdW-DF2, 0.50 (55%) in r²SCAN+rVV10, 0.35 (39%) in optB88-vdW and 0.16 (18%) in RPBE. On average rev-vdW-DF2 put the 7 from the gas 0.56 eV (77%) too low, the 5 splittings on the surface 0.29 eV (31%) too low and the 3 recombinations 0.28 eV (22%) too high. In rev-vdW-DF2, 29 differences between them of over 0.2 eV (0.87 on average) were 58% off, and 86% had the right sign. So rev-vdW-DF2 missed our pass mark (0.2 eV and 25%, with differences under 50% off and 85% right in sign). RPBE met it. Trends between faces are barely tested. No measured case had a halogen, a precursor or a large ligand, or was on Mo or a silicide. In all 26 whole reactions that were checked against tabulated enthalpies (of metal halides, carbonyls and RuO₄), all four methods put the way from the gaseous precursor to the film too far uphill, by a mean 1.6 to 1.9 eV a molecule (47% to 57% of the mean size). Their spread doesn't show this error, and how it's shared among the steps is unknown."], "members": [{"member": "Al₃Sc(111)", "rev-vdW-DF2": 0.22, "r²SCAN+rVV10": 0.25, "optB88-vdW": 0.25, "RPBE": 0.23}, {"member": "D0₂₃-ZrAl₃(110)", "rev-vdW-DF2": 0.21, "r²SCAN+rVV10": 0.19, "optB88-vdW": 0.21, "RPBE": 0.09}], "agreement": {"margin": 0.05, "all methods but RPBE": {"on_each_member's_sign": {"agree": 2, "disagree": 0}, "on_each_pair's_order": {"agree": 0, "disagree": 0, "too_close_to_tell": 1}}, "all methods": {"on_each_member's_sign": {"agree": 2, "disagree": 0}, "on_each_pair's_order": {"agree": 0, "disagree": 0, "too_close_to_tell": 1}}, "r²SCAN+rVV10 against rev-vdW-DF2": {"on_each_member's_sign": {"agree": 2, "disagree": 0}, "on_each_pair's_order": {"agree": 0, "disagree": 0, "too_close_to_tell": 1}, "mean_difference": 0.005, "mean_absolute_difference_as_percent_of_the_mean_size": 11.6, "mean_absolute_difference_in_changes_between_members_as_percent_of_their_mean_size": null}, "optB88-vdW against rev-vdW-DF2": {"on_each_member's_sign": {"agree": 2, "disagree": 0}, "on_each_pair's_order": {"agree": 0, "disagree": 0, "too_close_to_tell": 1}, "mean_difference": 0.015, "mean_absolute_difference_as_percent_of_the_mean_size": 7.0, "mean_absolute_difference_in_changes_between_members_as_percent_of_their_mean_size": null}, "RPBE against rev-vdW-DF2": {"on_each_member's_sign": {"agree": 2, "disagree": 0}, "on_each_pair's_order": {"agree": 0, "disagree": 0, "too_close_to_tell": 1}, "mean_difference": -0.055, "mean_absolute_difference_as_percent_of_the_mean_size": 30.2, "mean_absolute_difference_in_changes_between_members_as_percent_of_their_mean_size": null}}}]}